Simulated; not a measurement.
{"formula": "CuCNH2S2", "space_group": "P2_12_12_1", "property": "piezoelectric response", "method": {"name": "r²SCAN, from the Berry phases and stresses of strained cells, the Born charges and the vibrations at Γ, at 0 K", "program": "dft", "known_error": "In our tests of r²SCAN on three crystals like wurtzite, d₃₃ was 2 to 20% from the measured one, and a soft crystal's coefficients, or those whose electrons' and atoms' parts largely cancel, can be much further off."}, "notes": ["The H nuclei's zero-point motion is left out, and can change the response greatly where a hydrogen bond is short or a group of atoms turns easily.", "The coefficients are the independent ones of one domain, in Voigt's notation, with x along a and y in the plane of a and b. e is for a held strain, and d for a free crystal. Both change sign in the inverted crystal.", "The remaining notes are on the crystal's structure and ground state.", "r²SCAN puts Cu's and Ag's filled d levels too high, so such a compound's gap is typically 0.6 to 1.1 eV too narrow, and can close."], "structure": {"cell": {"a": 5.922, "b": 6.651, "c": 9.5}, "sites": [["Cu", "4a", 0.0876, 0.2397, 0.1295], ["C", "4a", 0.0841, 0.0665, 0.7953], ["N", "4a", 0.0013, 0.0905, 0.6674], ["H", "4a", 0.0951, 0.0618, 0.5801], ["H", "4a", 0.1578, 0.6436, 0.846], ["S", "4a", 0.0889, 0.6066, 0.5619], ["S", "4a", 0.14, 0.0183, 0.3152]], "relaxed_in": "r²SCAN", "starting_structure": "a calculated one from the Materials Project"}, "values": {"largest_longitudinal_e_C_per_m2": 0.06, "largest_longitudinal_d_pC_per_N": 2.3, "largest_shear_d_pC_per_N": 9.4, "size_of_hydrostatic_d_pC_per_N": 0.0, "largest_longitudinal_g_mV_m_per_N": 38.8, "largest_thickness_coupling_k2_percent": 0.1, "largest_shear_thickness_coupling_k2_percent": 0.8, "largest_clamped_film_e31f_C_per_m2": 0.12, "largest_harvesting_figure_GPa": 0.23, "e_C_per_m2": {"e14": -0.12, "e25": -0.06, "e36": 0.01}, "d_pC_per_N": {"d14": -9.4, "d25": -3.2, "d36": 0.6}, "elastic_constants_GPa": {"C11": 82.3, "C12": 18.7, "C13": 21.1, "C22": 36.4, "C23": 18.1, "C33": 59.4, "C44": 12.5, "C55": 18.8, "C66": 22.2}}, "ground_state": {"method": "r²SCAN", "program": "dft", "energy_above_hull_meV_per_atom": 93, "magnetic_order": "none"}, "notes_on_the_results": {"notes": ["The longitudinal e is largest in size along (x, y, z) = (0.58, 0.58, 0.58), at −0.06 C/m². Of that, +0.06 comes from the electrons with the atoms held, and −0.12 from the atoms' shifts.", "A plate's most nearly longitudinal thickness vibration has a coupling k² of up to 0.1%, with the plate's normal along (x, y, z) = (0.46, 0.65, 0.61). Along it, the static permittivity with the cell held is 6.5, and the stiffness against stretching is 52 GPa. A shear thickness vibration's k² is up to 0.8%, with the normal along (x, y, z) = (0.65, 0.76, 0.00). Its motion is along (x, y, z) = (0.00, 0.00, 1.00), with an e of 0.09 C/m² in size and a stiffness at zero field of 15.1 GPa. The static permittivity along that normal is 6.8.", "In a film that its substrate holds in the plane, the transverse coefficient e₃₁,f, which is the charge on its faces for a stretch in the plane, is up to 0.12 C/m² in size, with the film's normal along (x, y, z) = (0.87, 0.33, 0.37). With that normal, e₃₁,f is +0.12 C/m² for a stretch along (x, y, z) = (−0.07, −0.66, 0.75), against −0.07 for one across that. Of the +0.12, −0.03 comes from the electrons with the atoms held, and +0.15 from the atoms' shifts. The harvesting figure e₃₁,f²/ε is up to 0.23 GPa, with the normal along (x, y, z) = (0.82, 0.38, 0.42), where the film's relative permittivity is 7.2.", "In size, the largest longitudinal d is 2.3 pC/N, along (x, y, z) = (0.58, 0.58, 0.58). The largest voltage coefficient g of a plate with electrodes on its faces, which is d over the free crystal's permittivity, both along its normal, is 38.8 mV m/N, along (x, y, z) = (0.55, 0.59, 0.59). The largest shear coefficient of any cut is 9.4 pC/N in size, with the field along a, and the shear in the plane normal to the field. The crystal isn't polar, so an equal pressure on all sides gives no polarisation."]}, "run_times": {"this_property": ["r²SCAN DFPT Γ-point phonons, permittivity and Born charges with their ground state (28 atoms, 36 k-points, further k-points of its own for the field's response): 2.1 min on 16 vCPUs (Intel Xeon).", "r²SCAN single point with Berry-phase polarisation, 7 runs (28 atoms, 120 k-points): 18 to 24 s each on 16 vCPUs (Intel Xeon), summing to 2.5 min.", "Together these used 73 vCPU-minutes."]}}